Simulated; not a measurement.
{"formula": "Sr6MgGa2", "space_group": "Immm", "property": "orbital make-up of the electronic states", "method": {"name": "r²SCAN, with Löwdin's projections of the states", "program": "our DFT code", "known_error": "In our tests on 61 crystals, our DFT code and VASP agreed within 0.05 eV on a centre and 1 point on a share nine times in ten, but another choice of orbitals often changes a share by 10 to 60% of itself, and typically moves a centre by 0.1 eV, or by 0.3 for an early metal's d and 0.7 for a metal's p."}, "notes": ["Our DFT code projects the states on free atoms' orbitals, made orthogonal by Löwdin's method, and our own script averages over energy, so counts and shares are approximate.", "A shell's centre is the mean energy of the middle 80% of its filled states, over all its element's atoms, and its marks are the means around their 10% and 90% points. Its count includes its share of the bonds, so a formally empty shell has one too.", "Energies are from the Fermi level, and states are counted down to −17 eV. A shell may have gaps between its marks, so its centre is a mean and needn't be a level. Weight in a distant band can pull a mark far out, and the centre too.", "Densities of states are of both spins, and are converged to about 5%, except beside narrow peaks and in dips. Those at the Fermi level are averaged over about 0.1 eV, so beside a steep edge they take in its tail.", "The rest of the states lies in shells that aren't named, such as most elements' outer s, or in no orbital, as between the atoms. Most metals' empty p shells aren't projected on, so their neighbours' counts and shares take in part of that weight.", "The empty d shell of Sr is projected on for the shares, and not for the counts.", "The d shell of Sr is wide enough to take in part of the neighbours' states, so its weight at the Fermi level can be too high."], "caution": "The crystal's structure or ground state is in some doubt; see the notes after the results.", "values": {"filled_shells": {"Ga 4s": {"electrons_per_atom": 1.6, "centre_eV": -5.57, "lower_mark_eV": -6.9, "upper_mark_eV": -2.8}, "Ga 4p": {"electrons_per_atom": 3.4, "centre_eV": -1.0, "lower_mark_eV": -2.7, "upper_mark_eV": -0.2}}, "states_at_the_fermi_level_per_eV_per_atom": 0.63, "mean_states_per_eV_per_atom_in_ranges_from_the_fermi_level": {"−1.5 to 0 eV": 0.76, "−0.3 to 0 eV": 1.0, "0 to 0.3 eV": 0.65, "0 to 1.5 eV": 0.82}, "shares_at_the_fermi_level_percent": {"Sr 4d": 61, "Ga 4p": 24, "the rest": 14}, "states_at_the_fermi_level_per_eV_per_atom_of_its_element": {"Sr 4d": 0.57, "Ga 4s": 0.009, "Ga 4p": 0.69}}, "structure": {"cell": {"a": 10.952, "b": 10.937, "c": 12.072}, "sites": [["Sr", "8l", 0, 0.1947, 0.2479], ["Sr", "8m", 0.326, 0, 0.3364], ["Sr", "8n", 0.2833, 0.1817, 0], ["Mg", "2a", 0, 0, 0], ["Mg", "2c", 0.5, 0.5, 0], ["Ga", "4g", 0, 0.304, 0], ["Ga", "4j", 0.5, 0, 0.108]], "relaxed_in": "r²SCAN", "starting_structure": "a calculated one from the Alexandria database"}, "ground_state": {"method": "r²SCAN", "program": "our DFT code", "energy_above_hull_meV_per_atom": 27, "magnetic_order": "ferrimagnetic"}, "notes_on_the_results": {"notes": ["Within 1.5 eV of the Fermi level the density of states, per eV and atom and averaged over about 0.1 eV, is highest (1.16) at −0.30 eV. It stays above half of that from −0.97 to +0.08 eV. Within 1.5 eV of the Fermi level it is lowest (0.53) at −1.10 eV.", "The remaining notes are on the crystal's structure and ground state.", "DFT often gives a metal weak moments that the real one lacks, so this one's may not be real."]}, "run_times": {"this_property": ["Our DFT code, r²SCAN single point with density of states, 4 runs (18 atoms, 9×9×9 k-mesh for the density of states, spin-polarised): from 16 min to 18 min (both of those: 7×7×7 k-mesh) on 16 vCPUs (AMD EPYC), summing to 68 min.", "Our DFT code, r²SCAN single point with density of states, 2 runs (18 atoms, 7×7×7 k-mesh, 9×9×9 k-mesh for the density of states, spin-polarised): 13 to 14 min each on 32 vCPUs (AMD EPYC).", "Our DFT code, r²SCAN single point with density of states, with its SCF unconverged, 2 runs (18 atoms, 7×7×7 k-mesh, 9×9×9 k-mesh for the density of states, spin-polarised): 10 to 12 min each on 16 vCPUs (AMD EPYC).", "Together these used 39 vCPU-hours.", "Of these, the runs added for the analysis of the shells (methods run: r²SCAN) used 19 vCPU-hours.", "Of these, the runs added for the analysis of the Fermi level (methods run: r²SCAN) used 20 vCPU-hours.", "A calculation may also rest on runs that weren't added for it."]}}